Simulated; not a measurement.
{"material": "amorphous SiO₂/largely crystalline HfO₂ with an oxide layer of 75% Ti and 25% C", "family": "dipole layers between amorphous silica and largely crystalline hafnia", "design": {"dopant": "Ti", "codopant": "C", "share": 25}, "added_cations_1e14_per_cm2": {"C": 1.81, "Ti": 5.44}, "method": "Learned potentials made this structure. NEP89 quenched the two films, and PET-MAD relaxed them, and then, with every mass set to 25 u, melted the middle of the stack at 5000 K, held it at 3200 K for 4.5 ps, cooled it to 1400 K in 9 ps and then to 100 K, and relaxed it. r²SCAN at 500 eV (PAW, Γ point, dipole correction) then relaxed it for up to 12 steps, towards 0.12 eV/Å. Atoms tagged 0 stayed where the potentials put them, and those tagged 2 moved as one body. The undoped stacks' and crystalline oxides' values were calculated beforehand in the DFT code, with the same PAW files. A threshold shift is the vacuum step of a blank, which is the same stack with a layer of HfO₂, less this stack's. In trials with C alone, no chain of bonds joined the silica to the hafnia in 12 of 16 cells. The shift of such a cell is that of two separate faces with the oxide between them, and not of a bonded gate stack. About half of the carbon was free CO₂.", "check_against_measurements": "This method missed its check: for six elements, differences between mean shifts were 0.32 V off, where 0.25 was allowed and predicting no change gives 0.44. That supports a large change's direction, and not its size. The other quantities are unchecked. No measured shift was compared for C. Measured with Ti alone, in other stacks: about +0.25 V for 1 nm of its oxide (Maeng et al., Applied Physics Letters 96, 082905, 2010).", "limits": "There is no silicon channel, gate metal or fixed charge, and the layer was put at the interface by hand. The potentials have no explicit long-range electrostatics. PET-MAD's energies favour large dipoles more than r²SCAN's do, so it probably exaggerates differences between layers. The slab's free faces can set its gap. The melt's height is fixed by an assumed volume for each oxide, which the added thickness mostly repeats.", "note": "This is one small glass. Its step scatters from glass to glass by 0.6 to 1.2 V, depending on the layer, so only the mean of many is a prediction. A state's shares are as the DFT code divides it among the atoms, and another division would give other shares.", "zero_of_the_shifts": "The blank only adds HfO₂ to HfO₂, which should shift nothing, yet its vacuum step lies 0.26 ± 0.05 V from that of the stack with no layer, for an unknown cause. So the zero of these shifts is unsure by about that much, and those from the blank were mostly more negative than the measured ones. This layer's mean shift is negative from the blank and positive from the stack with no layer, so the calculation doesn't show which way it moves a threshold.", "threshold_shift_of_all_cells_V": {"mean": -0.143, "standard_error": 0.059, "cells": 124, "mean_from_the_stack_with_no_layer": 0.131}, "r2SCAN": {"vacuum_step_hafnia_less_silica_eV": -1.104, "slab_gap_eV": 3.207, "highest_filled_state_shares": {"Si": 0.01, "O": 0.95, "Hf": 0.0, "C": 0.03, "Ti": 0.01}, "lowest_empty_state_shares": {"Si": 0.0, "O": 0.2, "Hf": 0.02, "C": 0.01, "Ti": 0.77}, "threshold_shift_V": -0.988, "largest_force_left_eV_per_angstrom": 0.113, "dopants": {"C": {"effective_coordination_number": 2.39, "oxygen_bond_angstrom": 1.217, "share_of_its_oxygens_on_Si": 0.2, "share_of_its_oxygens_on_Hf": 0.0}, "Ti": {"effective_coordination_number": 4.39, "oxygen_bond_angstrom": 1.876, "share_of_its_oxygens_on_Si": 0.14, "share_of_its_oxygens_on_Hf": 0.59}}, "Si_O_Si_bridges": 46, "oxygens_on_one_Si": 4, "O_O_bonds": 0}, "structure_from_the_learned_potentials": {"cell_angstrom": [10.5, 10.5, 29.0], "elements": "Si O Si Si Si O O O O Si O O Si O O O O O Si O O Si O O Si Si O Si O Si O O O O Si O O Si O Si O O O Si Si O Si Si Si O Si O O O Si O O O O O O O O Si O O O O O Si O O O Hf Hf Hf Hf Hf Hf O Hf O Hf O O O O O Hf Hf O O O O Hf O O O Hf O O O O O Hf O O O O Hf Hf Hf Hf O O O O O O O O Hf O Hf O O O Hf O O O O Hf O O O O Hf O Hf O O Hf O O C Ti O O O O O Ti O O O O Ti O Ti Ti C O Ti O O O O", "tags": "111101100011101111100011001001100010010001111001001111000110010000110111121221211111212122211222211112121211212212112211112112211122112222221222111111111111111111111111", "positions_angstrom": [[8.623, 8.946, 11.878], [9.39, 10.363, 11.787], [4.88, 8.839, 10.28], [2.482, 7.599, 9.342], [8.864, 7.868, 6.253], [10.199, 2.304, 11.716], [1.756, 6.886, 10.58], [5.533, 2.681, 6.591], [7.373, 4.471, 5.951], [2.384, 2.802, 8.806], [10.039, 6.704, 15.053], [9.23, 4.093, 10.192], [4.862, 4.988, 11.836], [10.433, 10.126, 8.481], [5.37, 10.357, 10.235], [8.78, 1.269, 9.674], [8.407, 8.351, 10.376], [3.254, 1.65, 9.562], [7.566, 7.557, 9.237], [9.747, 3.645, 5.302], [7.304, 3.575, 8.395], [9.928, 2.061, 5.682], [5.632, 6.078, 12.773], [9.494, 7.918, 12.76], [4.35, 5.27, 8.71], [6.373, 3.944, 7.101], [3.329, 8.915, 9.774], [0.784, 9.171, 7.469], [3.167, 4.187, 8.591], [1.823, 5.946, 11.91], [0.718, 4.784, 11.73], [6.188, 0.344, 5.572], [8.029, 0.079, 7.417], [1.421, 7.861, 8.155], [0.117, 3.599, 10.842], [2.064, 2.247, 7.343], [4.922, 0.519, 7.924], [6.016, 2.095, 11.819], [10.311, 8.581, 6.332], [8.949, 4.845, 6.083], [3.718, 6.763, 8.79], [6.634, 5.815, 15.41], [7.217, 9.289, 12.6], [8.446, 4.623, 8.92], [4.775, 1.105, 9.43], [1.906, 10.106, 6.786], [2.13, 1.106, 6.21], [8.976, 1.335, 11.287], [5.07, 1.144, 6.424], [5.334, 5.141, 7.442], [5.663, 9.627, 12.9], [4.812, 8.658, 11.887], [5.654, 2.209, 10.222], [7.706, 5.965, 9.422], [7.746, 10.481, 5.811], [3.649, 1.097, 5.626], [9.071, 6.394, 5.578], [5.06, 5.077, 10.2], [5.383, 3.496, 12.362], [9.815, 1.931, 7.311], [0.899, 1.515, 5.211], [5.416, 0.811, 12.787], [9.45, 4.824, 7.64], [9.256, 0.728, 8.25], [8.181, 7.773, 7.738], [7.981, 8.925, 5.372], [3.272, 5.272, 12.081], [7.613, 1.913, 11.936], [8.751, 1.072, 5.094], [0.14, 7.608, 13.87], [5.996, 7.97, 9.469], [1.063, 3.112, 9.637], [3.255, 9.257, 17.771], [7.092, 9.151, 23.476], [2.963, 4.715, 16.052], [8.842, 6.567, 22.378], [5.34, 1.315, 22.375], [3.56, 5.077, 19.721], [5.34, 6.565, 22.379], [5.254, 3.783, 19.709], [7.053, 4.933, 19.776], [8.823, 3.767, 20.093], [8.912, 2.316, 18.68], [5.265, 8.006, 16.651], [1.839, 10.446, 23.846], [4.88, 0.644, 16.032], [0.095, 5.158, 21.898], [1.752, 6.324, 19.986], [0.092, 9.154, 23.477], [1.84, 6.565, 22.382], [0.088, 10.408, 21.893], [2.976, 4.017, 17.975], [0.09, 3.522, 18.24], [3.589, 10.403, 21.891], [0.092, 3.902, 23.479], [7.092, 2.428, 22.087], [1.839, 2.752, 23.903], [5.413, 6.257, 20.263], [1.988, 7.654, 18.308], [1.728, 6.34, 16.789], [8.819, 6.315, 20.273], [8.842, 8.003, 23.904], [1.848, 1.044, 20.256], [5.34, 10.444, 23.848], [7.106, 10.157, 19.755], [0.092, 7.684, 22.087], [1.82, 3.773, 20.163], [3.855, 6.626, 18.403], [8.839, 10.444, 23.852], [3.587, 10.27, 19.699], [8.842, 1.316, 22.377], [3.592, 9.152, 23.476], [0.169, 10.083, 19.777], [1.841, 8.005, 23.906], [5.396, 1.0, 20.204], [1.96, 9.046, 19.959], [7.093, 10.402, 21.892], [3.59, 7.678, 22.09], [7.242, 8.775, 18.233], [7.061, 6.314, 18.294], [3.576, 3.179, 14.777], [5.48, 2.264, 18.423], [0.091, 2.436, 22.084], [1.768, 2.402, 18.7], [8.913, 4.339, 16.091], [7.092, 7.678, 22.088], [8.838, 5.194, 23.849], [8.832, 7.602, 18.678], [8.809, 1.056, 20.257], [0.096, 1.056, 18.386], [5.341, 2.752, 23.901], [3.587, 5.151, 21.896], [0.051, 4.923, 19.762], [7.172, 1.091, 18.278], [7.089, 5.152, 21.893], [3.59, 2.429, 22.088], [5.339, 5.193, 23.851], [3.59, 3.9, 23.479], [8.843, 2.753, 23.905], [1.838, 1.317, 22.374], [5.254, 8.995, 19.668], [5.341, 8.003, 23.902], [7.091, 3.9, 23.477], [1.841, 5.195, 23.858], [1.398, 6.862, 13.168], [1.515, 9.65, 15.198], [7.142, 4.2, 16.101], [0.103, 8.588, 18.26], [5.199, 3.398, 16.715], [5.294, 8.93, 14.328], [1.329, 0.146, 15.854], [2.671, 9.018, 15.102], [5.051, 2.323, 15.179], [8.889, 9.049, 20.116], [3.947, 6.116, 14.99], [2.142, 0.502, 12.997], [1.145, 4.224, 15.531], [5.603, 7.553, 18.442], [7.296, 3.592, 18.082], [4.227, 9.432, 16.102], [10.469, 5.381, 16.247], [2.308, 1.563, 12.573], [0.532, 9.089, 14.475], [5.451, 6.812, 14.496], [6.769, 2.921, 14.846], [2.508, 2.617, 12.139], [3.597, 1.408, 18.402], [10.017, 6.007, 18.07]]}, "structure_after_r2SCAN": {"cell_angstrom": [10.5, 10.5, 29.0], "elements": "Si O Si Si Si O O O O Si O O Si O O O O O Si O O Si O O Si Si O Si O Si O O O O Si O O Si O Si O O O Si Si O Si Si Si O Si O O O Si O O O O O O O O Si O O O O O Si O O O Hf Hf Hf Hf Hf Hf O Hf O Hf O O O O O Hf Hf O O O O Hf O O O Hf O O O O O Hf O O O O Hf Hf Hf Hf O O O O O O O O Hf O Hf O O O Hf O O O O Hf O O O O Hf O Hf O O Hf O O C Ti O O O O O Ti O O O O Ti O Ti Ti C O Ti O O O O", "tags": "111101100011101111100011001001100010010001111001001111000110010000110111121221211111212122211222211112121211212212112211112112211122112222221222111111111111111111111111", "positions_angstrom": [[8.669, 8.887, 11.849], [9.439, 10.3, 11.759], [4.872, 8.804, 10.218], [2.469, 7.578, 9.343], [8.864, 7.868, 6.253], [10.194, 2.26, 11.718], [1.766, 6.808, 10.559], [5.533, 2.681, 6.591], [7.373, 4.471, 5.951], [2.384, 2.802, 8.806], [10.006, 6.496, 14.948], [9.239, 4.078, 10.19], [4.89, 4.918, 11.798], [10.433, 10.126, 8.481], [5.346, 10.326, 10.225], [8.779, 1.252, 9.678], [8.433, 8.312, 10.35], [3.278, 1.669, 9.561], [7.57, 7.537, 9.22], [9.747, 3.645, 5.302], [7.304, 3.575, 8.395], [9.928, 2.061, 5.682], [5.693, 5.998, 12.706], [9.534, 7.848, 12.72], [4.35, 5.27, 8.71], [6.373, 3.944, 7.101], [3.305, 8.902, 9.766], [0.784, 9.171, 7.469], [3.167, 4.187, 8.591], [1.852, 5.868, 11.89], [0.748, 4.702, 11.746], [6.188, 0.344, 5.572], [8.029, 0.079, 7.417], [1.421, 7.861, 8.155], [0.11, 3.551, 10.847], [2.064, 2.247, 7.343], [4.922, 0.519, 7.924], [6.039, 2.021, 11.81], [10.311, 8.581, 6.332], [8.949, 4.845, 6.083], [3.718, 6.763, 8.79], [6.71, 5.517, 15.289], [7.26, 9.236, 12.553], [8.451, 4.612, 8.922], [4.782, 1.092, 9.428], [1.906, 10.106, 6.786], [2.13, 1.106, 6.21], [8.993, 1.273, 11.289], [5.07, 1.144, 6.424], [5.334, 5.141, 7.442], [5.699, 9.506, 12.832], [4.85, 8.561, 11.81], [5.712, 2.156, 10.204], [7.704, 5.95, 9.42], [7.746, 10.481, 5.811], [3.649, 1.097, 5.626], [9.071, 6.394, 5.578], [5.086, 5.041, 10.17], [5.371, 3.414, 12.321], [9.815, 1.931, 7.311], [0.899, 1.515, 5.211], [5.424, 0.709, 12.777], [9.45, 4.824, 7.64], [9.256, 0.728, 8.25], [8.181, 7.773, 7.738], [7.981, 8.925, 5.372], [3.294, 5.174, 12.043], [7.624, 1.811, 11.944], [8.751, 1.072, 5.094], [0.15, 7.474, 13.844], [6.005, 7.972, 9.395], [1.063, 3.074, 9.644], [3.397, 8.996, 17.597], [7.224, 8.905, 23.251], [2.974, 4.485, 15.851], [8.974, 6.321, 22.152], [5.471, 1.069, 22.15], [3.684, 4.816, 19.499], [5.472, 6.319, 22.153], [5.376, 3.556, 19.514], [7.196, 4.702, 19.558], [8.972, 3.514, 19.877], [9.047, 2.088, 18.445], [5.376, 7.713, 16.434], [1.97, 10.2, 23.621], [4.966, 0.379, 15.864], [0.227, 4.912, 21.673], [1.861, 6.078, 19.769], [0.223, 8.908, 23.252], [1.972, 6.319, 22.157], [0.219, 10.162, 21.668], [3.138, 3.743, 17.735], [0.24, 3.288, 18.008], [3.72, 10.157, 21.666], [0.223, 3.656, 23.254], [7.224, 2.182, 21.862], [1.97, 2.506, 23.677], [5.548, 6.035, 20.029], [2.109, 7.398, 18.12], [1.766, 6.05, 16.648], [8.944, 6.077, 20.051], [8.974, 7.757, 23.679], [1.967, 0.796, 20.032], [5.472, 10.198, 23.622], [7.238, 9.924, 19.533], [0.224, 7.438, 21.862], [1.963, 3.528, 19.93], [3.956, 6.367, 18.194], [8.97, 10.198, 23.626], [3.712, 10.023, 19.496], [8.974, 1.07, 22.152], [3.723, 8.905, 23.25], [0.289, 9.84, 19.556], [1.972, 7.759, 23.68], [5.537, 0.754, 19.993], [2.08, 8.799, 19.755], [7.224, 10.155, 21.666], [3.722, 7.432, 21.864], [7.343, 8.538, 18.025], [7.168, 6.088, 18.087], [3.644, 2.914, 14.671], [5.612, 2.025, 18.25], [0.222, 2.19, 21.859], [1.903, 2.144, 18.477], [8.999, 3.961, 15.917], [7.223, 7.432, 21.863], [8.969, 4.948, 23.624], [8.942, 7.372, 18.451], [8.948, 0.813, 20.019], [0.231, 0.805, 18.159], [5.472, 2.506, 23.676], [3.719, 4.905, 21.67], [0.176, 4.679, 19.539], [7.301, 0.853, 18.058], [7.22, 4.906, 21.668], [3.722, 2.183, 21.863], [5.47, 4.947, 23.626], [3.721, 3.654, 23.254], [8.974, 2.506, 23.679], [1.97, 1.071, 22.148], [5.378, 8.757, 19.476], [5.473, 7.757, 23.677], [7.223, 3.654, 23.252], [1.972, 4.949, 23.633], [1.44, 6.788, 13.148], [1.622, 9.496, 15.078], [7.203, 3.87, 15.878], [0.228, 8.334, 18.045], [5.404, 3.059, 16.508], [5.342, 8.752, 14.225], [1.574, 0.096, 15.578], [2.712, 8.754, 14.995], [5.121, 2.023, 14.958], [9.01, 8.808, 19.891], [4.008, 5.886, 14.859], [2.229, 0.004, 12.58], [1.18, 4.014, 15.263], [5.711, 7.304, 18.265], [7.414, 3.362, 17.916], [4.317, 9.186, 15.928], [10.478, 5.093, 16.058], [2.343, 1.144, 12.395], [0.533, 8.918, 14.55], [5.528, 6.615, 14.48], [6.818, 2.673, 14.557], [2.488, 2.276, 12.193], [3.734, 1.156, 18.211], [10.05, 5.727, 17.86]]}, "run_times": ["melt and quench of 2 cells with the learned potential PET-MAD, 64 runs (168 atoms): 2,254 to 6,858 s each on 4 vCPUs (AMD EPYC, Intel Xeon).", "r²SCAN relaxation, 124 runs (168 atoms): 97 to 1,110 s each on 16 vCPUs (AMD EPYC, Intel Xeon).", "HSE06 single point, 4 runs (168 atoms): 434 to 783 s each on 16 vCPUs (AMD EPYC, Intel Xeon)."]}